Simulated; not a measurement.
{"formula": "Bi14O16(SeO4)5", "space_group": "C2", "property": "point defect", "of": {"defect": "O vacancy", "site": ["O", "4c", 0.232, 0.2197, 0.3066]}, "method": {"name": "HSE06 supercell at one k-point, with the atoms held where r²SCAN left them after a search in PBEsol, and corrected for its size", "program": "VASP 6.6.1, with our DFT code for the band gap and the permittivities, and pydefect 0.10.1 for the correction", "known_error": "Seven anion vacancies' levels were 0.5 eV from measured ones on average."}, "notes": ["In such a compound of Bi, HSE06's gap may be too wide as well as too narrow, and the levels' depths err with it.", "The remaining notes are on the crystal's structure and ground state.", "With spin–orbit coupling a gap in r²SCAN is usually too narrow, so it needn't be nearer the real one than the gap without."], "caution": "Some of these results are doubtful; see the notes after them.", "values": {"host_band_gap_eV": 3.86, "stable_charges": [2, 0], "further_charges_may_be_stable": true, "transition_levels": [{"charges": "+2/0", "above_valence_band_eV": 2.71, "below_conduction_band_eV": 1.15}]}, "structure": {"cell": {"a": 35.095, "b": 5.72, "c": 8.316, "beta": 101.44}, "sites": [["Bi", "4c", 0.0262, 0.0028, 0.3217], ["Bi", "4c", 0.0513, 0.499, 0.6129], ["Bi", "4c", 0.1021, 0.4945, 0.2621], ["Bi", "4c", 0.1314, 0.9895, 0.5538], ["Bi", "4c", 0.1788, 0.0031, 0.2172], ["Bi", "4c", 0.2107, 0.5707, 0.5323], ["Bi", "4c", 0.2441, 0, 0.8178], ["Se", "2a", 0, 0.4949, 0], ["Se", "4c", 0.0796, 0.0038, 0.938], ["Se", "4c", 0.1682, 0.5238, 0.893], ["O", "2b", 0, 0.2317, 0.5], ["O", "2b", 0, 0.7249, 0.5], ["O", "4c", 0.0132, 0.3366, 0.8538], ["O", "4c", 0.0356, 0.6575, 0.1016], ["O", "4c", 0.0443, 0.8658, 0.8116], ["O", "4c", 0.0669, 0.1319, 0.0991], ["O", "4c", 0.0732, 0.2731, 0.4307], ["O", "4c", 0.0778, 0.7592, 0.4444], ["O", "4c", 0.0967, 0.1939, 0.823], ["O", "4c", 0.1139, 0.8183, 0.0203], ["O", "4c", 0.1344, 0.5819, 0.7304], ["O", "4c", 0.1479, 0.2227, 0.3695], ["O", "4c", 0.1519, 0.7395, 0.3828], ["O", "4c", 0.1575, 0.4089, 0.0602], ["O", "4c", 0.1938, 0.7643, 0.9525], ["O", "4c", 0.1997, 0.9244, 0.6181], ["O", "4c", 0.1992, 0.3426, 0.8296], ["O", "4c", 0.2295, 0.7376, 0.3308], ["O", "4c", 0.232, 0.2197, 0.3066]], "relaxed_in": "r²SCAN", "starting_structure": "a guess, made by putting other elements into another crystal's structure, and relaxing or resizing it with learned potentials"}, "ground_state": {"method": "r²SCAN", "program": "our DFT code", "energy_above_hull_meV_per_atom": 0, "magnetic_order": "none"}, "notes_on_the_results": {"notes": ["Charges from +2 to 0 were calculated, in a supercell of 110 atoms whose images lie 10.1 Å apart. There, at one mean-value k-point, away from Γ, VASP relaxed eight defect structures with PBEsol, and then, with r²SCAN, the best at each charge that the defect held. A relaxation stops, often at its first step in the second functional, once it is predicted to gain under 4 meV more in the first or 8 meV in the second, and that gain is counted. One that runs out of steps may have up to 50 meV left. The size correction (after Kumagai and Oba) uses a static permittivity of 22 to 47 by axis. Of three sites it is on the one that is lowest at a charge of +2, by 0.41 and 0.81 eV in PBEsol. Its other charges were started only there, and on another site its levels may differ. Of the 19 sites that O has, only three were calculated.", "VASP then ran HSE06 on three of the defect's structures and on the perfect cell, with the atoms held. Those are the states that were stable in r²SCAN or might become so, and the hybrid hasn't tested any other charge. The valence-band top is the perfect cell's highest level, moved by r²SCAN's step from its k-point to the true top, and the gap of 3.9 eV is HSE06's by our DFT code. These values leave out spin–orbit coupling, which narrows the ground state's gap by 0.38 eV.", "As the Fermi level rises through the gap, the defect's charge goes from +2 to 0. (+2/0) lies 2.71 eV above the valence-band top and 1.15 eV below the conduction-band bottom. It takes more than one electron at once, but there the charge +1 lies 0.07 eV higher, so near that a negative U isn't shown. No negative state was found to be stable in the gap.", "Counting from the valence-band top, the study from r²SCAN's energies, in the same gap, has (+2/+1) at 2.51 eV; (+1/0) at 2.79 eV.", "At a charge of +2, its 3 nearest Bi (at first 2.16 to 2.34 Å away) move about 0.35 Å outwards, and its nearest O (at first 2.63 Å away) moves about 0.3 Å inwards. At a charge of 0, its 3 nearest Bi (at first 2.16 to 2.34 Å away) move by up to 0.4 Å outwards and 0.3 Å inwards, and its nearest O (at first 2.63 Å away) moves about 0.15 Å inwards.", "No run was made at a negative charge, since the search stops where PBEsol shows no level of the defect's own for more electrons, so such a state isn't ruled out.", "The remaining notes are on the crystal's structure and ground state.", "The ground state's band edges weren't searched for again with spin–orbit coupling, so its gap with that may be too wide.", "Without spin–orbit coupling, a wide gap in r²SCAN of an oxide of Bi is typically within about 10% of the measured edge of absorption."]}, "run_times": {"this_property": ["Our DFT code, r²SCAN single point (55 atoms, 60 k-points): 39 s on 16 vCPUs (AMD EPYC).", "Our DFT code, HSE06 single point with band energies (55 atoms, 15 k-points, bands at 3 k-points): 7.6 min on 32 vCPUs (AMD EPYC).", "Our DFT code, r²SCAN single point with band energies (55 atoms, 25 k-points, bands at 4 k-points): 28 s on 16 vCPUs (AMD EPYC).", "Our DFT code, r²SCAN DFPT Γ-point phonons, permittivity and Born charges with their ground state (55 atoms, 15 k-points, further k-points of its own for the field's response): 10 min on 16 vCPUs (AMD EPYC).", "Our DFT code, r²SCAN DFPT Γ-point phonons with their ground state (55 atoms, 60 k-points): 51 min on 16 vCPUs (AMD EPYC).", "pydefect, finite-size charge corrections, 10 runs: 2 to 3 s each on 4 vCPUs, summing to 21 s.", "Its runs, timed or not, include those on the perfect crystal, and the semilocal search for the defect's structures."]}}